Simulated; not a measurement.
{"formula": "NiSi", "space_group": "Pnma", "property": "relaxed structure and ground state", "method": {"name": "optB86b-vdW", "program": "VASP 6.6.1", "in_general": "The crystal is relaxed with density functional theory in VASP, a plane-wave PAW code, using optB86b-vdW, a nonlocal van der Waals functional, with spin. DFT starts from a learned potential's guess (PET-MAD or PET-OMat) where that lies near the starting structure, and from the starting structure too where the guess goes far. A few collinear magnetic orders are tried wherever a moment survives, and the relaxation keeps the starting symmetry unless such an order lowers it. All this is at 0 K, for perfectly ordered crystals, without zero-point energy, spin–orbit coupling or a Hubbard U. VASP gives the energies, forces and stresses, and our own optimiser moves the atoms and the cell, with the stress corrected for the finite cutoff."}, "structure": {"cell": {"a": 5.166, "b": 3.353, "c": 5.586}, "sites": [["Ni", "4c", 0.0081, 0.25, 0.1882], ["Si", "4c", 0.1801, 0.25, 0.5843]], "relaxed_in": "optB86b-vdW", "starting_structure": "a measured one from the Crystallography Open Database", "before_relaxation": {"space_group": "Pnma", "cell": {"a": 5.173, "b": 3.338, "c": 5.605}, "sites": [["Ni", "4c", 0.0078, 0.25, 0.1875], ["Si", "4c", 0.1787, 0.25, 0.5825]]}}, "values": {"volume_Å3_per_atom": 12.09, "density_g_per_cm3": 5.96, "formation_energy_eV_per_atom": -0.5, "band_gap_eV": 0.0, "magnetic_order": "none"}, "measured": ["Measured at an unlisted temperature: a = 5.173 Å, b = 3.338 Å and c = 5.605 Å (Lord et al., Journal of Applied Crystallography, 2015; COD 2300558). The relaxed volume is the same. In the measured cell, the relaxed fractional coordinates put every atom within 0.02 Å of its measured place."], "notes_on_the_results": {"notes": ["Relaxed NiSi: space group Pnma, 8 atoms in the primitive cell, 12.09 Å³ per atom, 5.96 g/cm³", "Neighbours: Ni has 6 Si at 2.28 to 2.40 Å and 4 Ni (2 at 2.67 and 2 at 2.69 Å). Si has 6 Ni at 2.28 to 2.40 Å and 2 Si at 2.68 Å.", "Formation energy: −0.500 eV per atom, from ferromagnetic fcc Ni (space group Fm-3m) and Si (space group Fd-3m).", "Magnetism: no moments. No lower state came from starting with parallel spins.", "Band gap (optB86b-vdW): none, so it is a metal. Its electrons could fill whole bands, but these overlap the next by at least 1.99 eV. The density of states at the Fermi level, averaged over about 0.1 eV, is 0.26 per eV per atom."]}, "run_times": {"this_calculation": ["VASP, optB86b-vdW single point, 5 runs (8 atoms): from 39 s (54 k-points, spin-polarised, light settings) to 91 s (480 k-points) on 16 vCPUs, summing to 5.5 min.", "The learned potential PET-OMat, finite-difference Hessian to precondition DFT's relaxation, 2 runs (8 atoms): 10 to 11 s each on 4 vCPUs (AMD EPYC).", "VASP, optB86b-vdW relaxation, 2 runs (8 atoms, 4 steps): 2.7 min (224 k-points) and 5.5 min (480 k-points) on 16 vCPUs (Intel Xeon).", "VASP, optB86b-vdW single point with band energies (8 atoms, 450 k-points, bands at 222 k-points): 98 s on 16 vCPUs (AMD EPYC).", "Together these used 4.1 vCPU-hours."]}}